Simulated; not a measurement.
{"formula": "CeFe2SiC", "space_group": "Cmcm", "property": "band gap", "method": {"name": "HSE06, without phonons or spin–orbit coupling", "program": "dft", "known_error": "In our tests HSE06 closed several narrow gaps, of up to 0.3 eV, and an optical one of 0.75 eV. A zero can also be false where the real crystal has a lower symmetry."}, "notes": ["The remaining notes are on the crystal's structure and ground state.", "r²SCAN leaves the 4f electron of trivalent Ce at the Fermi level, which can make an insulator a metal. A partly filled 4f shell has several states in r²SCAN, and a calculation can end in one that is up to 0.1 eV per atom above the lowest.", "r²SCAN can give a metal moments that are too large, or that the real one lacks, and can choose the wrong order."], "values": {"band_gap_eV": 0.0}, "structure": {"cell": {"a": 3.695, "b": 10.866, "c": 7.089}, "sites": [["Ce", "4c", 0, 0.4543, 0.25], ["Fe", "8f", 0, 0.167, 0.0555], ["Si", "4c", 0, 0.7317, 0.25], ["C", "4a", 0, 0, 0]], "relaxed_in": "r²SCAN", "starting_structure": "a calculated one, made by putting other elements into a structure from the Materials Project or the Crystallography Open Database and relaxing it with the learned potential PET-OMat"}, "ground_state": {"method": "r²SCAN", "program": "dft", "energy_above_hull_meV_per_atom": 0, "band_gap_eV": 0.0, "magnetic_order": "antiferromagnetic"}, "notes_on_the_results": {"notes": ["The bands touch, cross or nearly do, so any gap is under 0.05 eV.", "The band edges aren't followed once the gap has closed, so how far the bands overlap or have crossed is unknown."]}, "run_times": {"this_property": ["HSE06 single point with band energies (20 atoms, 72 k-points, bands at 9 k-points, spin-polarised): 23 min on 16 vCPUs (Intel Xeon).", "HSE06 single point (20 atoms, 72 k-points, spin-polarised): 12 min on 16 vCPUs (Intel Xeon).", "Together these used 9.2 vCPU-hours."]}}